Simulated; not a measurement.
{"formula": "CaScAs", "space_group": "P4/nmm", "property": "electric field gradients and quadrupole couplings", "method": {"name": "r²SCAN", "program": "dft", "known_error": "In our tests on 74 crystals, none a known magnet or with a U, 83 quadrupole couplings lay typically 10% from the measured ones, but small ones can be far off, and in four salts with nearly degenerate d orbitals Fe's Mössbauer splittings were mostly 1.6 to 3 times too large."}, "notes": ["The gradients are for atoms at rest. Vzz is the tensor's principal value of largest size. A coupling is the size of eQVzz/h, for the isotope's tabulated quadrupole moment Q (Stone, IAEA, INDC(NDS)-0833, 2021).", "The gradients are those of the magnetic state, whose order, uneven filling of the orbitals or slight distortion can give a site a gradient or an asymmetry that the structure's symmetry forbids. Where it makes a site's atoms differ, the largest is given. An NQR line leaves out the hyperfine field of that order, which would split it."], "caution": "Some of these results are doubtful; see the notes after them.", "structure": {"origin_choice": 2, "cell": {"a": 4.23, "c": 7.867}, "sites": [["Ca", "2c", 0.25, 0.25, 0.35], ["Sc", "2a", 0.75, 0.25, 0], ["As", "2c", 0.25, 0.25, 0.7475]], "relaxed_in": "r²SCAN", "starting_structure": "a calculated one from the Alexandria database"}, "values": {"sites": {"Ca": {"Vzz_1e21_V_per_m2": -2.27, "asymmetry": 0.27, "isotope": "43Ca", "quadrupole_coupling_size_MHz": 2.24, "highest_NQR_line_MHz": 0.477}, "Sc": {"Vzz_1e21_V_per_m2": 1.38, "asymmetry": 0.19, "isotope": "45Sc", "quadrupole_coupling_size_MHz": 7.35, "highest_NQR_line_MHz": 1.57}, "As": {"Vzz_1e21_V_per_m2": 3.24, "asymmetry": 0.28, "Vzz_axis": "along c (towards a neighbouring Ca)", "isotope": "75As", "quadrupole_coupling_size_MHz": 24.3, "highest_NQR_line_MHz": 12.3}}}, "ground_state": {"method": "r²SCAN", "program": "dft", "energy_above_hull_meV_per_atom": 58, "magnetic_order": "antiferromagnetic"}, "notes_on_the_results": {"notes": ["By Löwdin's projections, As's p orbital along the axis of Vzz holds 1.40 electrons, and the two across it 1.42 each on average. These counts move charge from anions to cations, so they compare only between sites with like neighbours, and to about 0.03 electron. In our tests an imbalance of under 0.2 electron followed the gradient poorly.", "At Ca and Sc, a coarser mesh of k-points may change the gradient by up to a quarter, or by 0.04 × 10²¹ V/m² where it is small.", "The remaining notes are on the crystal's structure and ground state.", "DFT often gives a metal weak moments that the real one lacks, so this one's may not be real.", "In its magnetic order, a distortion strains the crystal by up to 1.1%, which is averaged out in the structure that is given."]}, "run_times": {"this_property": ["r²SCAN single point with electric field gradients, 2 runs (12 atoms, spin-polarised): 44 s (768 k-points) and 59 s (320 k-points) on 16 vCPUs.", "r²SCAN single point (12 atoms, 320 k-points, spin-polarised): 28 s on 16 vCPUs (AMD EPYC).", "Together these used 35 vCPU-minutes."]}}